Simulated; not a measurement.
{"formula": "Th(CO3)2", "space_group": "C2/c", "property": "band gap", "method": {"name": "HSE06, without phonons or spin–orbit coupling, but for the values that name the coupling", "program": "dft"}, "notes": ["HSE06's band edges were sought on its k-mesh, at points where the ground state's bands lie at or near their edges, and where its own levels pointed to a narrower gap. So a place that symmetry doesn't fix is usually taken from those bands, and is only rough.", "The change that spin–orbit coupling makes to the gap is from HSE06 made self-consistent with it.", "Coordinates of k are in the reciprocal axes of the conventional cell."], "values": {"band_gap_eV": 6.5, "gap_type": "indirect", "valence_top_at": "near k = (0.76, 0, −0.47)", "conduction_bottom_at": "zone-boundary point k = (1, 0, 0)", "least_direct_gap_eV": 6.55, "least_direct_gap_at": "near k = (0.89, 0, −0.56)", "band_gap_with_spin_orbit_eV": 6.54, "least_direct_gap_with_spin_orbit_eV": 6.58}, "structure": {"cell": {"a": 10.187, "b": 7.463, "c": 6.897, "beta": 125.74}, "sites": [["Th", "4e", 0, 0.1852, 0.25], ["C", "8f", 0.2239, 0.4444, 0.1364], ["O", "8f", 0.1144, 0.3324, 0.0738], ["O", "8f", 0.1279, 0.0742, 0.6778], ["O", "8f", 0.199, 0.4117, 0.5143]], "relaxed_in": "r²SCAN", "starting_structure": "a guess, made by putting other elements into another crystal's structure, and relaxing or resizing it with learned potentials"}, "ground_state": {"method": "r²SCAN", "program": "dft", "energy_above_hull_meV_per_atom": 0, "band_gap_eV": 5.0, "band_gap_with_spin_orbit_eV": 5.0, "magnetic_order": "none"}, "notes_on_the_results": {"on_the_method": {"known_error": "In our tests on 19 crystals other than halides to which it gave over 6 eV, HSE06 missed the measured gap, mostly an edge of absorption, by 0.65 eV on average, and was usually too narrow."}}, "run_times": {"this_property": ["HSE06 single point with band energies, 2 runs (18 atoms): 14 s (18 k-points, bands at 4 k-points) and 16 s (3×3×3 k-mesh, bands at 10 k-points) on 16 vCPUs (AMD EPYC).", "HSE06+SOC single point with band energies (18 atoms, 18 k-points, bands at 4 k-points): 70 s on 16 vCPUs (AMD EPYC).", "Together these used 27 vCPU-minutes."]}}